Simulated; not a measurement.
{"formula": "Sr2ZrO4", "space_group": "Pbam", "property": "lattice thermal conductivity", "of": {"temperature_K": 300}, "method": {"name": "the phonons' Boltzmann equation with three-phonon, four-phonon and isotope scattering, and wave-like tunnelling between branches, on forces from r²SCAN", "program": "The DFT code, phono3py 4.13 and FourPhonon 1.3, with our own scripts for the force constants", "known_error": "In our test of r²SCAN near 300 K on 44 crystals that are bonded in three dimensions, it lay typically 13% above single crystals' measured values and 50% above polycrystals', and one in ten was off by a factor of 2."}, "notes": ["The crystal is taken as perfectly ordered, and any mixing of its elements on one kind of site, as in a solid solution, would usually lower the conductivity, and greatly if their masses differ widely.", "The conductivity is a mean over directions, for the perfect lattice as it is at 0 K, whether or not that survives to this temperature.", "The force constants were fitted to the forces in 100 randomly displaced supercells, with Born charges found by perturbation theory with r²SCAN.", "The strongest bonds set the cubic forces' share, which says little of a loosely held atom.", "The carriers' medians are weighted by the heat that each mode carries, and that of the free path needn't be the product of the other two. These medians follow whichever modes still carry the heat, so more scattering can raise them.", "Branches are counted from the lowest at each wavevector.", "The phonons' mesh has 525 wavevectors, and a listed mode's share of the heat is that of all its equivalent wavevectors together. The modes nearest Γ also stand for the longer waves that the mesh misses, so their shares, and those of the lowest frequencies, depend on the mesh.", "Tunnelling between branches is in the conductivity, and is left out of the shares of the heat and of the medians.", "The grains' walls are taken to scatter every phonon. The values by axis within one grain have the bulk crystal's tunnelling.", "Wavevectors q are in the reciprocal axes of the conventional cell.", "The remaining notes are on the crystal's structure and ground state.", "The gap in r²SCAN is typically 20 to 30% too narrow, by our tests."], "caution": "The crystal's structure or ground state is in some doubt; see the notes after the results.", "values": {"conductivity_W_per_m_K": 6.6, "conductivity_by_axis_W_per_m_K": {"a": 5.1, "b": 5.4, "c": 9.2}, "isotopically_pure_conductivity_W_per_m_K": 6.6, "conductivity_in_100_nm_grains_W_per_m_K": 4.6, "conductivity_by_axis_within_one_100_nm_grain_W_per_m_K": {"a": 3.5, "b": 3.4, "c": 6.9}, "frequency_below_which_heat_is_carried_in_100_nm_grains_cm-1": {"50%": 97, "90%": 250}, "percent_of_heat_by_the_lowest_three_branches_in_100_nm_grains": 45, "lattice_thermal_diffusivity_mm2_per_s": 2.9, "isochoric_heat_capacity_MJ_per_m3_K": 2.3, "heat_carriers": {"median_free_path_nm": 31, "median_speed_km_per_s": 3.1, "median_lifetime_ps": 8.4, "percent_of_heat_capacity_that_carries_half_the_heat": 1.0}, "frequency_below_which_heat_is_carried_cm-1": {"50%": 69, "90%": 203}, "percent_of_heat_by_frequency_cm-1": {"0 to 50": 33, "50 to 100": 33, "100 to 150": 15, "150 to 200": 9, "200 to 250": 3, "250 to 300": 2, "over 300": 5}, "percent_of_heat_by_branch": {"1": 17, "2": 24, "3": 19, "4": 4, "5": 5, "6": 2, "7 to 42": 29}, "modes_that_carry_the_most_heat": [{"branch": 2, "at": "q = (0, 0, 1/15)", "equivalent_wavevectors": 2, "frequency_cm-1": 24, "speed_km_per_s": 3.6, "lifetime_ps": 120, "percent_of_heat": 3.3}, {"branch": 3, "at": "q = (0, 1/5, 0)", "equivalent_wavevectors": 2, "frequency_cm-1": 36, "speed_km_per_s": 5.5, "lifetime_ps": 49, "percent_of_heat": 3.1}, {"branch": 2, "at": "q = (0, 1/5, 0)", "equivalent_wavevectors": 2, "frequency_cm-1": 25, "speed_km_per_s": 3.6, "lifetime_ps": 110, "percent_of_heat": 3.0}, {"branch": 2, "at": "q = (1/7, 1/5, 1/15)", "equivalent_wavevectors": 8, "frequency_cm-1": 48, "speed_km_per_s": 3.8, "lifetime_ps": 26, "percent_of_heat": 2.7}, {"branch": 2, "at": "q = (1/7, 0, 1/15)", "equivalent_wavevectors": 4, "frequency_cm-1": 41, "speed_km_per_s": 3.9, "lifetime_ps": 36, "percent_of_heat": 2.3}, {"branch": 3, "at": "q = (1/7, 0, 0)", "equivalent_wavevectors": 2, "frequency_cm-1": 50, "speed_km_per_s": 6.2, "lifetime_ps": 22, "percent_of_heat": 2.3}, {"branch": 3, "at": "q = (0, 1/5, 1/15)", "equivalent_wavevectors": 4, "frequency_cm-1": 59, "speed_km_per_s": 6.1, "lifetime_ps": 15, "percent_of_heat": 2.1}, {"branch": 3, "at": "q = (1/7, 1/5, 0)", "equivalent_wavevectors": 4, "frequency_cm-1": 64, "speed_km_per_s": 6.1, "lifetime_ps": 12, "percent_of_heat": 1.9}], "heat_capacity_weighted_anharmonic_linewidth_percent_of_frequency": 3.1, "cubic_forces_at_classical_thermal_displacements_percent_of_harmonic": 16, "four_phonon_percent_of_heat_carrying_phonons_scattering": 7, "tunnelling_percent_of_conductivity": 6}, "structure": {"cell": {"a": 6.052, "b": 10.252, "c": 3.381}, "sites": [["Sr", "4g", 0.0669, 0.3204, 0], ["Zr", "2b", 0, 0, 0.5], ["O", "4g", 0.2146, 0.0458, 0], ["O", "4h", 0.1322, 0.8139, 0.5]], "relaxed_in": "r²SCAN", "starting_structure": "a calculated one from the Open Quantum Materials Database"}, "ground_state": {"method": "r²SCAN", "program": "dft", "energy_above_hull_meV_per_atom": 30, "magnetic_order": "none"}, "notes_on_the_results": {"notes": ["The conductivity would be 7% higher without four-phonon scattering, and 2% lower in the relaxation-time approximation.", "Our own correction for the longest sound waves, which phono3py's mesh samples poorly, gives 13% of the conductivity.", "Tunnelling isn't calculated again for the mean values without four-phonon scattering, with one isotope of each element and in grains, but is held at 0.42 W/(m K).", "By the fitted force constants, the lowest optical mode at Γ is 80 cm⁻¹, moving the atoms mostly along c, with 98% of its kinetic energy on Zr; and the lowest mode of the waves that double the cell, at q = (0, 1/2, 0), is 56 cm⁻¹, moving the atoms mostly along c, with 45% of its kinetic energy on Zr, 43% on Sr and 11% on O.", "A separate calculation of its harmonic spectrum, by frozen waves, found no imaginary mode at its own wavevectors.", "The remaining notes are on the crystal's structure and ground state.", "Another structure of this formula, one built by analogy in space group P4_2/ncm, lies 15 meV per atom below the crystal."]}, "run_times": {"this_property": ["Drawing of randomly displaced supercells: 2 s on 4 vCPUs (Intel Xeon).", "r²SCAN single point, 50 runs: from 8 s (70 atoms, 4 k-points) to 27 s (56 atoms, 2×2×2 k-mesh) on 16 vCPUs (AMD EPYC), summing to 8.9 min.", "r²SCAN single point, 54 runs: from 11 s (56 atoms, 2 k-points) to 25 s (42 atoms, 2×2×2 k-mesh) on 4 vCPUs (AMD EPYC), summing to 17 min.", "r²SCAN DFPT permittivity and Born charges with their ground state (14 atoms, 48 k-points, further k-points of its own for the field's response): 9 s on 16 vCPUs (AMD EPYC).", "phono3py and FourPhonon, phonon Boltzmann transport with three-phonon scattering and randomly sampled four-phonon processes, after a fit of force constants to given forces (14 atoms, 525 three-phonon q-points): 3.3 min on 16 vCPUs (AMD EPYC).", "Together these used 4.4 vCPU-hours."]}}